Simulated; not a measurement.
{"formula": "CaPdP2O7", "space_group": "Imma", "property": "dielectric response", "method": {"name": "r²SCAN perturbation theory, at 0 K", "program": "dft", "known_error": "In our tests against measurements, in r²SCAN, electronic permittivities under 5, in transition metals' compounds, were typically 10% off (4 crystals), and static ones under 20 were 4% off (85, mostly measured at room temperature)."}, "notes": ["In our tests on crystals that have gaps under 1.5 eV and no Pb or Bi, the electronic permittivity was up to 40% off.", "The indices and the reflectance, at normal incidence, hold well below the gap and above the vibrations, and the polarisability is by Clausius and Mossotti's relation. A single permittivity is a mean over directions, and the single index and the reflectance follow from the mean electronic permittivity. The principal indices are listed lowest first, and the birefringence is their spread.", "Tensors have x along a and y in the plane of a and b, and a Born tensor is that of the atom at its site's listed position, with a row for each direction of the field. An element's sites are numbered in the structure's order.", "The listed frequencies are harmonic, at Γ and transverse, with each degenerate set given once. Stability away from Γ wasn't calculated."], "caution": "Some of these results are doubtful; see the notes after them.", "values": {"static_permittivity": 9.84, "electronic_permittivity": 3.35, "ionic_permittivity": 6.5, "refractive_index": 1.83, "principal_refractive_indices": [1.798, 1.809, 1.881], "birefringence": 0.083, "reflectance_below_the_gap": 0.086, "electronic_polarisability_Å3_per_formula_unit": 14.5, "static_permittivity_tensor": [[15.7, 0, 0], [0, 7.17, 0], [0, 0, 6.64]], "electronic_permittivity_tensor": [[3.27, 0, 0], [0, 3.23, 0], [0, 0, 3.54]], "born_charges_e": [{"site": "Ca", "mean": 2.84, "tensor": [[2.51, 0, 0], [0, 3.11, -0.63], [0, 0.05, 2.91]]}, {"site": "Pd", "mean": 1.55, "tensor": [[0.7, 0, -0.58], [0, 1.77, 0], [-0.31, 0, 2.17]]}, {"site": "P", "mean": 3.52, "tensor": [[3.75, 0, 0], [0, 3.12, -0.27], [0, -0.3, 3.7]]}, {"site": "O1", "mean": -1.54, "tensor": [[-0.97, 0, 0], [0, -2.34, 0], [0, 0, -1.32]]}, {"site": "O2", "mean": -1.77, "tensor": [[-1.23, 0, 0], [0, -1.73, 0.84], [0, 0.82, -2.34]]}, {"site": "O3", "mean": -1.59, "tensor": [[-1.82, 0, 0.58], [0, -1.33, 0.48], [0.56, 0.65, -1.62]]}], "infrared_active_frequencies_cm-1": [60, 128, 140, 150, 181, 182, 187, 224, 230, 236, 245, 282, 302, 353, 368, 403, 471, 483, 506, 597, 618, 639, 734, 891, 972, 974, 980, 1220, 1228], "permittivity_that_each_adds": [2.47, 1.08, 0.0, 0.07, 0.55, 0.05, 0.04, 0.13, 0.28, 0.36, 0.0, 0.01, 0.33, 0.01, 0.03, 0.1, 0.09, 0.11, 0.02, 0.05, 0.13, 0.05, 0.03, 0.04, 0.03, 0.1, 0.21, 0.09, 0.06], "other_optical_frequencies_cm-1": [107, 123, 128, 129, 152, 188, 192, 193, 221, 288, 289, 295, 306, 314, 369, 408, 423, 461, 482, 525, 550, 584, 597, 611, 650, 762, 894, 965, 981, 983, 1007, 1050, 1215, 1243], "highest_polar_longitudinal_frequency_cm-1": 1277}, "structure": {"cell": {"a": 5.873, "b": 12.963, "c": 7.26}, "sites": [["Ca", "4a", 0, 0, 0], ["Pd", "4c", 0.25, 0.25, 0.25], ["P", "8h", 0, 0.1398, 0.5616], ["O", "4e", 0, 0.25, 0.6632], ["O", "8h", 0, 0.0574, 0.7031], ["O", "16j", 0.2192, 0.1374, 0.4434]], "relaxed_in": "r²SCAN", "starting_structure": "a calculated one from the Materials Cloud three-dimensional crystals database, as copied in the data set Massive Atomic Diversity"}, "ground_state": {"method": "r²SCAN", "program": "dft", "energy_above_hull_meV_per_atom": 0, "magnetic_order": "none"}, "notes_on_the_results": {"notes": ["The least direct gap is only 0.78 eV in r²SCAN, whose gaps are usually too narrow, so the electronic permittivity and the figures that follow from it may be too large. In our tests r²SCAN's ε∞ was 7% above measurement in GaAs, but 29% in Cu₂O, whose band edge has d states.", "Of the 6.50 that the ions add to the mean permittivity, 2.47 comes from the vibration at 60 cm⁻¹ (kinetic energy 46% O, 40% Pd and 11% Ca), 1.08 from that at 128 cm⁻¹ (54% Ca, 27% Pd and 17% O) and 0.55 from that at 181 cm⁻¹ (71% Ca and 18% O). The polar vibrations' mean frequency, weighted by what each adds and taken over inverse squares, is 91 cm⁻¹.", "The lowest optical vibration's kinetic energy is 46% O, 40% Pd and 11% Ca, and the highest one's 60% O and 40% P.", "The structure's symmetry forbids piezoelectricity.", "The remaining notes are on the crystal's structure and ground state.", "In our tests on compounds of Rh, Ir, Pd, Pt or Au with oxygen or a halogen, so narrow a gap in r²SCAN was typically 45 to 65% narrower than HSE06's, which may itself be too wide."]}, "run_times": {"this_property": ["r²SCAN DFPT Γ-point phonons, permittivity and Born charges with their ground state (22 atoms, 135 k-points, 135-point k-mesh for the density and further k-points of its own for the field's response): 3.1 min on 16 vCPUs (AMD EPYC)."]}}